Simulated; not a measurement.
{"formula": "(NH4)2Fe(SO4)2·6H2O", "space_group": "P2_1/c", "property": "effective masses", "method": {"name": "r²SCAN+U+rVV10 without spin–orbit coupling or phonons, as the bare bands' conductivity masses, averaged over each edge's carriers at 300 K", "program": "The DFT code and BoltzTraP2 26.3.1", "known_error": "We have no test on magnets or on crystals of molecules or on bands as narrow as its holes', whose masses depend strongly on the functional and the U, and whose real carriers often hop as small polarons."}, "notes": ["A carrier's mass is the harmonic mean over directions.", "The distance to the next band is the least at one k-point, among the states within 0.1 eV of the edge.", "A density-of-states mass is that of one band with both spins which would hold as many carriers.", "The moments are held in their order, which a real crystal may have lost at 300 K. Another order, even of nearly the same energy, can halve or double a heavy mass.", "Values are capped at 50 mₑ. A heavier mass is only rough, and the interpolation's noise can make it far too light.", "These masses can depend strongly on the U, and with the same U two codes differed by a quarter in one of our tests. Real carriers in such a crystal may hop as small polarons, which are left out.", "Coordinates of k are in the reciprocal axes of the conventional cell.", "The remaining notes are on the crystal's structure and ground state.", "In our tests on oxides, the gap in r²SCAN with a U missed measured ones by 0.5 eV on average, and was about as often too wide as too narrow.", "r²SCAN+U+rVV10 can choose the wrong magnetic order, or give one to a crystal that really has none."], "caution": "The crystal's structure or ground state is in some doubt; see the notes after the results.", "structure": {"cell": {"a": 6.25, "b": 12.287, "c": 9.055, "beta": 106.99}, "sites": [["N", "4e", 0.3549, 0.1597, 0.6443], ["H", "4e", 0.0051, 0.6922, 0.6452], ["H", "4e", 0.0626, 0.5994, 0.7712], ["H", "4e", 0.1005, 0.1188, 0.2659], ["H", "4e", 0.1923, 0.1692, 0.5768], ["H", "4e", 0.3235, 0.0903, 0.2264], ["H", "4e", 0.3277, 0.6494, 0.5258], ["H", "4e", 0.3445, 0.5602, 0.4079], ["H", "4e", 0.3788, 0.0793, 0.679], ["H", "4e", 0.3889, 0.2098, 0.7387], ["H", "4e", 0.4565, 0.1794, 0.5766], ["Fe", "2a", 0, 0, 0], ["S", "4e", 0.265, 0.6279, 0.0844], ["O", "4e", 0.0309, 0.1172, 0.8341], ["O", "4e", 0.0545, 0.6729, 0.1046], ["O", "4e", 0.1671, 0.1122, 0.1813], ["O", "4e", 0.2187, 0.5583, 0.9471], ["O", "4e", 0.3079, 0.571, 0.5051], ["O", "4e", 0.3847, 0.5635, 0.2235], ["O", "4e", 0.4134, 0.7201, 0.07]], "relaxed_in": "r²SCAN+U+rVV10 (U = 2.5 eV on Fe)", "starting_structure": "a measured one from the Crystallography Open Database"}, "values": {"electron_mass_mₑ": 1.7, "electron_masses_by_direction_mₑ": {"along [101]": 1.7, "along b": 1.7, "at 21° from [10−1]": 1.8}, "electron_density_of_states_mass_mₑ": 0.86, "effective_density_of_conduction_states_at_300_K_per_cm3": 2e+19, "conduction_bottom_at": "Γ", "distance_to_the_next_conduction_band_of_its_spin_eV": 0.05, "distance_to_the_conduction_bottom_of_the_other_spin_eV": 0.03, "hole_mass_mₑ": "over 50", "hole_masses_by_direction_mₑ": {"at 4° from the normal to the ab plane": "over 50", "at 4° from a": "over 50", "along b": "over 50"}, "hole_density_of_states_mass_mₑ": 23, "effective_density_of_valence_states_at_300_K_per_cm3": 2.8e+21, "valence_top_at": "zone-boundary point k = (0.5, 0, −0.5)", "distance_to_the_next_valence_band_of_its_spin_eV": 0.0, "distance_to_the_valence_top_of_the_other_spin_eV": 1.4}, "ground_state": {"method": "r²SCAN+U+rVV10", "program": "dft", "energy_above_hull_meV_per_atom": 0, "magnetic_order": "ferromagnetic", "kind_of_order_is_decided_in_this_method": false}, "notes_on_the_results": {"notes": ["Holes, whose edge lies at the zone-boundary point k = (0.5, 0, −0.5): 3000 mₑ at 4° from the normal to the ab plane, 21000 at 4° from a and 61000 along b, with a harmonic mean of 7600. Their density-of-states mass, that of one band with both spins which would hold as many carriers as all their valleys do, is 22.9 mₑ. Two bands of one spin meet at the edge, to within 5 meV. The other spin's edge lies about 1.40 eV lower.", "The remaining notes are on the crystal's structure and ground state.", "The magnetic order is undecided, since the lowest states are too close to rank with confidence."]}, "run_times": {"this_property": ["r²SCAN+U+rVV10 single point with band energies, 6 runs (78 atoms, 60 k-points, spin-polarised): from 1.9 min (bands at 42 k-points) to 6.7 min (bands at 320 k-points) on 16 vCPUs (Intel Xeon), summing to 20 min.", "BoltzTraP2, band interpolation and Boltzmann transport (78 atoms, 9 bands, 328 irreducible k-points): 9 s on 4 vCPUs (AMD EPYC).", "Together these used 5.5 vCPU-hours."]}}